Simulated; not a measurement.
{"guest": "Sn", "face": "γ-TiAl(110)", "about": "Sn in place of Ti, from the face inwards. That bears on whether it gathers at the face of a growing film of TiAl, or is buried in it. The face was cut from the crystal with a = 2.81, c = 4.06 Å, with Al outermost. Its indices are those of the usual four-atom cell, whose a is √2 times that one. In r²SCAN+rVV10 a thinner clean slab has a lower magnetic state, which isn't used.", "method": "Plane-wave PAW DFT in VASP 6.6.1, with its usual datasets at 450 eV. rev-vdW-DF2 made the structures, from the proposals of the learned potential PET-MAD. RPBE, BEEF-vdW and r²SCAN+rVV10 are single points on those, with all lengths scaled to each one's own lattice. The face is an ideal one, in a small cell with no other defect, and energies are electronic unless they say otherwise. The slab is Al30Ti24, 11.2 Å thick with its lowest 18 atoms held, in a cell of 0.68 nm² by 24.7 Å. Its k-mesh is 3×3 for structures and 4×4 shifted for energies, which are extrapolated from a Gaussian smearing of 0.2 eV, and have a dipole correction. The slab's runs have no spin, and each state was tested for a magnet from one start in rev-vdW-DF2. Against rev-vdW-DF2's, lengths are +1.2% in RPBE, +0.4% in BEEF-vdW, +0.0% in r²SCAN+rVV10. The guest is counted from solid α-Sn, and the atom that it replaces from solid Ti, which needn't be in equilibrium with this compound.", "search": "One Ti atom was replaced in each of 2 of its planes. At each site, PET-MAD relaxed 32 starts up to 1.5 Å off the site, and DFT the lowest one or two that stayed within 2.4 Å of it and left the other atoms on theirs. Any structure in which whole planes of the film had slid was set aside, even if lower, since these values are for the unfaulted film. The guest may be lower between the atoms, on top of the face, or where a neighbour has filled the site, none of which is sought here, and nor is any barrier.", "known_errors": ["Our check against measurements, mostly quoted ones, had only lone atoms in pure metals, with no halogen and only two on a lattice site. It added the interstitials' zero-point energies. For the deepest H's energy against the enthalpy of solution in the bulk, in 14 cases (H), rev-vdW-DF2 was off by a mean 0.11 eV (24% of their mean size), and by 21% in the changes between them, which met our mark. The first figure is 42% in RPBE, 52% in BEEF-vdW and 23% in r²SCAN+rVV10. For the face's state against the deepest, beside the enthalpy of segregation, in 15 cases (C, S, Si and H), rev-vdW-DF2 was off by a mean 0.29 eV (23% of their mean size), and by 56% in the changes between them, which missed our mark. The first figure is 25% in RPBE, 25% in BEEF-vdW and 30% in r²SCAN+rVV10. Those on a lattice site were off by 0.70 eV (50%) and 0.75 eV (79%), against measurements that we had marked beforehand as weak.", "In random samples, the differences between a case's states and tops moved by a mean 0.01 eV (1% of their mean size) and at most 0.10 eV, in 174 cases, with two more k-points each way in rev-vdW-DF2. Lone atoms' formation energies then moved by a mean 0.01 eV (1% of their mean size) and at most 0.14 eV, in 171 cases. The Bader charges' grid wasn't tested.", "Our DFT code, a second code with its own datasets, differed on the energies between states and tops by a mean 0.02 eV (1% of their mean size) and at most 0.14 eV, in 122 cases, and in r²SCAN+rVV10 by a mean 0.02 eV (1% of their mean size) and at most 0.15 eV, in 122 cases. It didn't repeat the formation energies.", "On lattice sites, a larger slab moved those differences in rev-vdW-DF2 by a mean 0.11 eV (13% of their mean size) and at most 0.53 eV, in 18 cases, and the formation energies by a mean 0.09 eV (5% of their mean size) and at most 0.59 eV, in 20 cases.", "Between the atoms, a larger slab moved those differences in rev-vdW-DF2 by a mean 0.08 eV (4% of their mean size) and at most 0.37 eV, in 9 cases, and the formation energies by a mean 0.05 eV (4% of their mean size) and at most 0.20 eV, in 9 cases.", "With three times the starts, on the same potential, 1 of 119 states and 1 of 15 tops were new or over 0.05 eV lower."], "sites": [{"site_under_the_outermost_atoms_Å": 1.3, "the_guest_lies": "in the site", "formation_energy_eV": {"rev-vdW-DF2": 0.0, "RPBE": 0.12, "BEEF-vdW": 0.16, "r²SCAN+rVV10": 0.11, "range": "0.16 eV, of values near zero", "signs": "too near zero to tell"}, "energy_over_that_at_4.2_Å_eV": {"rev-vdW-DF2": -0.85, "RPBE": -0.81, "BEEF-vdW": -0.86, "r²SCAN+rVV10": -0.78, "range": "0.08 eV, 10% of their mean size", "signs": "agree"}, "in_rev-vdW-DF2": {"move_off_the_site_Å": 0.57, "height_over_the_clean_face's_outermost_atoms_Å": -0.74, "nearest_neighbours_Å": {"Ti": [2.81, 2.81, 3.28], "Al": [2.81, 2.81, 2.83, 2.83, 3.18, 3.18, 3.18, 3.19]}, "bader_charge_e": -1.1, "largest_move_of_a_film_atom_Å": 0.29, "it_and_its_neighbours_Å": "Sn 0.00 0.00 -0.74; Ti 0.91 -2.59 -1.31; Ti -0.91 2.59 -1.31; Al 2.63 -0.55 0.09; Al -2.63 0.55 0.09; Al -1.72 -2.09 0.07; Al 1.72 2.09 0.07; Al -2.39 0.66 -2.74; Al 2.39 -0.66 -2.74; Al -1.47 -2.01 -2.73; Al 1.48 2.01 -2.73; Ti 0.00 0.00 -4.02"}}, {"site_under_the_outermost_atoms_Å": 4.2, "the_guest_lies": "in the site", "formation_energy_eV": {"rev-vdW-DF2": 0.85, "RPBE": 0.94, "BEEF-vdW": 1.02, "r²SCAN+rVV10": 0.9, "range": "0.17 eV, 18% of their mean size", "signs": "agree"}, "in_rev-vdW-DF2": {"move_off_the_site_Å": 0.04, "height_over_the_clean_face's_outermost_atoms_Å": -4.11, "nearest_neighbours_Å": {"Ti": [2.75, 2.76, 2.76, 2.77], "Al": [2.92, 2.92, 2.92, 2.92, 2.93, 2.93, 2.93, 2.93]}, "bader_charge_e": -1.1, "largest_move_of_a_film_atom_Å": 0.11, "it_and_its_neighbours_Å": "Sn 0.00 0.00 -4.11; Ti 0.00 0.00 -6.86; Ti 0.92 -2.60 -4.13; Ti -0.92 2.60 -4.12; Ti 0.00 0.00 -1.35; Al -1.51 -2.04 -5.55; Al 1.50 2.04 -5.55; Al 2.44 -0.67 -5.57; Al -2.44 0.67 -5.57; Al 1.51 2.06 -2.67; Al -1.51 -2.06 -2.67; Al 2.45 -0.67 -2.66; Al -2.45 0.67 -2.66"}}], "run_times": ["rev-vdW-DF2 single points on a crystal at several volumes in VASP, 3 runs (2 atoms): 267 to 539 s each on 16 vCPUs (AMD EPYC, Intel Xeon).", "RPBE single points on a crystal at several volumes in VASP, 3 runs (2 atoms): 39 to 63 s each on 16 vCPUs (AMD EPYC, Intel Xeon).", "BEEF-vdW single points on a crystal at several volumes in VASP, 3 runs (2 atoms): 256 to 542 s each on 16 vCPUs (AMD EPYC, Intel Xeon).", "r²SCAN+rVV10 single points on a crystal at several volumes in VASP, 3 runs (2 atoms): 143 to 303 s each on 16 vCPUs (AMD EPYC).", "a search with the learned potential PET-MAD, 3 runs (54 atoms): 42 to 57 s each on 16 vCPUs (AMD EPYC).", "rev-vdW-DF2 relaxation of a slab in VASP, with the learned potential PET-MAD choosing the steps, 4 runs (54 atoms): 562 to 841 s each on 16 vCPUs (AMD EPYC, Intel Xeon).", "rev-vdW-DF2 single point on a slab in VASP, with Bader's charges by critic2, 3 runs (54 atoms): 565 to 799 s each on 16 vCPUs (AMD EPYC).", "RPBE, BEEF-vdW and r²SCAN+rVV10 single points on a slab in VASP, 3 runs (54 atoms): 2,292 to 5,012 s each on 16 vCPUs (AMD EPYC, Intel Xeon).", "rev-vdW-DF2 test for spin in VASP, 3 runs (54 atoms): 1,442 to 2,407 s each on 16 vCPUs (AMD EPYC)."]}